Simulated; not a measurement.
{"material": "amorphous Y₀.₉Hf₀.₁O₁.₅₅ on InAs", "family": "amorphous insulators on silicon, germanium and other cubic channels", "design": {"channel": "InAs", "host": "Y", "guest": "Hf", "share": 0.1, "nitrogen": 0}, "what": "one periodic stack of amorphous Y₀.₉Hf₀.₁O₁.₅₅ and InAs(001), with two interfaces", "formula": "Hf6In48Y52As40O102", "method": "A stack is periodic, with two abrupt interfaces on InAs(001), and has no native oxide, interlayer, hydrogen or fixed charge. Both of the channel's faces end in In. The insulator has just enough extra anions to take the electrons of the faces' cut bonds. The insulator was melted and quenched between the faces by the learned potential PET-MAD, with every mass set to 25 u, under restraints that keep the channel whole, its back bonds free of anions, the anions apart and the film unpolarised. Then r²SCAN relaxed it for up to about eight steps at one k-point, with the channel's inner planes held, and lined up the two sides by the potentials at their atoms. The insulator's edges are medians over 6 cells of the glass alone, which PET-MAD quenched and r²SCAN relaxed. They are from PBE0 with 1/ε∞ of exact exchange, in one snapshot of PET-MAD's zero-point and 300 K vibrations. The channel's edges are HSE06's at r²SCAN's lattice, with the valence edge raised as spin–orbit coupling raises r²SCAN's. The code is our DFT code, but for the channel's lattice and spin–orbit shift and the glass's ε∞, which are VASP's.", "check_against_measurements": {"summary": "This method failed its check, against internal photoemission from one group on 12 channels and photoemission from seven groups on silicon. Between channels, a change in the insulator's conduction edge over the channel's valence edge was 0.68 eV off (root mean square), where 0.5 was allowed and predicting no change gives 0.70. A change of insulator was 0.69 eV off for electrons, against 0.64, and 0.87 for holes, against 0.92. Without silica, both were about twice as far off as predicting no change. Against internal photoemission, the conduction edges of insulators other than silica lay 0.5 eV too low on silicon, on average, and 0.5 eV too high on germanium. Barriers for holes were 0.7 eV too high on average, and Al₂O₃'s and HfO₂'s on silicon 0.9 to 2.3 eV too high. Nine of the alloy channels weren't compared, SiGe among them. The channel's gap, which the barrier for electrons subtracts, is unchecked, as are the density, the permittivity and the bonds.", "properties": {}}, "caveats": ["The potential feels no long-range field, and it sets where the ions near the interface end up, and so the interface's dipole. Melting eight pairs again in r²SCAN moved their mean barriers by up to 0.7 eV, and the standard errors leave that out.", "A stack has a gap if r²SCAN gives it over 0.3 eV at its one k-point. The others are averaged in, and the mean is unsound if they are the majority.", "By our own rule, a cell is partly crystallised if its cations' strongest Bragg peak is over half a perfect crystal's. Glassy ones have 0.15 to 0.4 of it, and some lie between.", "The hybrid's gaps of these glasses can miss those of real films by about 2 eV either way. Silica's is 9.9 eV against a measured 8.9 (Afanas'ev and Stesmans, 2000)."], "this_stack": {"electron_barrier_ev": 2.918, "hole_barrier_ev": 2.592, "r2scan_gap_at_one_k_point_ev": 1.269}, "mean_of_all_stacks": {"electron_barrier_ev": 3.227, "hole_barrier_ev": 2.283, "percent_with_a_gap": 100.0}, "partly_crystallised": false, "strongest_bragg_peak_of_the_cations": 0.387, "mean_atom_of_the_channel_faces": {"bonds_to_insulator_anions": 2.562, "bonds_to_insulator_cations": 0.0, "bonds_along_the_face": 0.0, "share_with_under_four_bonds": 0.0}, "largest_force_left_ev_angstrom": 0.012, "quench_ps": 13.8, "structure_from_learned_potential": {"lattice_angstrom": [[12.219, 0.0, 0.0], [0.0, 12.219, 0.0], [0.0, 0.0, 33.223]], "sites_fractional": [["In", 0.9997, 0.032, 0.4567], ["In", 0.2185, 0.2419, 0.4591], ["In", 0.9913, 0.5406, 0.4756], ["In", 0.243, 0.786, 0.461], ["In", 0.5141, 0.0249, 0.4547], ["In", 0.7374, 0.2598, 0.4798], ["In", 0.506, 0.5241, 0.4508], ["In", 0.8033, 0.7863, 0.4674], ["As", 0.1158, 0.3959, 0.4196], ["As", 0.3694, 0.1358, 0.4139], ["As", 0.1229, 0.8979, 0.4109], ["As", 0.3679, 0.6481, 0.4117], ["As", 0.6319, 0.3751, 0.4181], ["As", 0.8592, 0.151, 0.4179], ["As", 0.6396, 0.8803, 0.417], ["As", 0.8783, 0.6352, 0.416], ["In", 0.0023, 0.2588, 0.3705], ["In", 0.2574, 0.0068, 0.3652], ["In", 0.0043, 0.7542, 0.3678], ["In", 0.2513, 0.5019, 0.369], ["In", 0.5055, 0.2567, 0.3682], ["In", 0.7562, 0.0082, 0.3688], ["In", 0.5097, 0.7599, 0.3679], ["In", 0.7532, 0.5029, 0.3694], ["As", 0.125, 0.125, 0.3218], ["As", 0.375, 0.375, 0.3218], ["As", 0.125, 0.625, 0.3218], ["As", 0.375, 0.875, 0.3218], ["As", 0.625, 0.125, 0.3218], ["As", 0.875, 0.375, 0.3218], ["As", 0.625, 0.625, 0.3218], ["As", 0.875, 0.875, 0.3218], ["In", 0.0, 0.0, 0.2758], ["In", 0.25, 0.25, 0.2758], ["In", 0.0, 0.5, 0.2758], ["In", 0.25, 0.75, 0.2758], ["In", 0.5, 0.0, 0.2758], ["In", 0.75, 0.25, 0.2758], ["In", 0.5, 0.5, 0.2758], ["In", 0.75, 0.75, 0.2758], ["As", 0.125, 0.375, 0.2299], ["As", 0.375, 0.125, 0.2299], ["As", 0.125, 0.875, 0.2299], ["As", 0.375, 0.625, 0.2299], ["As", 0.625, 0.375, 0.2299], ["As", 0.875, 0.125, 0.2299], ["As", 0.625, 0.875, 0.2299], ["As", 0.875, 0.625, 0.2299], ["In", 0.0, 0.25, 0.1839], ["In", 0.25, 0.0, 0.1839], ["In", 0.0, 0.75, 0.1839], ["In", 0.25, 0.5, 0.1839], ["In", 0.5, 0.25, 0.1839], ["In", 0.75, 0.0, 0.1839], ["In", 0.5, 0.75, 0.1839], ["In", 0.75, 0.5, 0.1839], ["As", 0.125, 0.125, 0.1379], ["As", 0.375, 0.375, 0.1379], ["As", 0.125, 0.625, 0.1379], ["As", 0.375, 0.875, 0.1379], ["As", 0.625, 0.125, 0.1379], ["As", 0.875, 0.375, 0.1379], ["As", 0.625, 0.625, 0.1379], ["As", 0.875, 0.875, 0.1379], ["In", 0.0012, 0.0053, 0.0894], ["In", 0.2414, 0.2551, 0.0946], ["In", 0.9989, 0.5038, 0.0896], ["In", 0.2523, 0.7466, 0.0897], ["In", 0.5037, 0.9964, 0.0919], ["In", 0.7538, 0.2497, 0.0898], ["In", 0.5053, 0.4998, 0.0906], ["In", 0.756, 0.7471, 0.0926], ["As", 0.1154, 0.365, 0.0457], ["As", 0.3673, 0.1274, 0.0514], ["As", 0.1259, 0.8784, 0.0405], ["As", 0.3875, 0.6291, 0.0428], ["As", 0.6476, 0.3923, 0.043], ["As", 0.8843, 0.134, 0.0387], ["As", 0.6377, 0.8733, 0.0461], ["As", 0.8843, 0.645, 0.041], ["In", 0.994, 0.2659, 0.9846], ["In", 0.2878, 0.9729, 0.0017], ["In", 0.9785, 0.7962, 0.9885], ["In", 0.269, 0.4737, 0.0095], ["In", 0.4985, 0.2639, 0.0154], ["In", 0.7648, 0.9923, 0.9987], ["In", 0.5338, 0.7418, 0.9946], ["In", 0.7652, 0.5375, 0.9874], ["O", 0.681, 0.0473, 0.946], ["Y", 0.0258, 0.551, 0.9363], ["O", 0.2705, 0.5175, 0.5737], ["O", 0.0074, 0.4082, 0.8961], ["O", 0.6076, 0.6059, 0.4929], ["O", 0.7058, 0.8247, 0.5185], ["Y", 0.5364, 0.865, 0.762], ["O", 0.4384, 0.0373, 0.6529], ["Y", 0.7272, 0.5764, 0.8208], ["O", 0.6541, 0.3579, 0.5292], ["O", 0.5963, 0.1451, 0.4914], ["Y", 0.3694, 0.265, 0.8444], ["Y", 0.9993, 0.4414, 0.8313], ["Y", 0.4997, 0.4653, 0.9342], ["O", 0.4483, 0.2513, 0.6542], ["Hf", 0.5128, 0.9823, 0.9474], ["Y", 0.2673, 0.8057, 0.6994], ["Hf", 0.4395, 0.1453, 0.6038], ["Y", 0.5194, 0.3619, 0.7668], ["Y", 0.9757, 0.2969, 0.5298], ["O", 0.4071, 0.4857, 0.6388], ["O", 0.1304, 0.9557, 0.5971], ["Y", 0.1351, 0.5445, 0.6887], ["O", 0.5863, 0.8312, 0.9384], ["O", 0.2104, 0.6605, 0.649], ["O", 0.1344, 0.4168, 0.635], ["O", 0.493, 0.8864, 0.8259], ["Y", 0.8037, 0.8422, 0.7999], ["O", 0.6945, 0.3734, 0.6356], ["Y", 0.7387, 0.7584, 0.9131], ["Y", 0.7975, 0.7645, 0.5722], ["O", 0.6728, 0.4449, 0.7861], ["Y", 0.076, 0.225, 0.8866], ["Y", 0.5756, 0.0592, 0.827], ["O", 0.3408, 0.8186, 0.8956], ["O", 0.2836, 0.847, 0.6319], ["O", 0.3921, 0.3731, 0.9796], ["Hf", 0.4992, 0.1449, 0.7013], ["O", 0.3635, 0.6425, 0.8197], ["O", 0.4426, 0.302, 0.9019], ["O", 0.9092, 0.2043, 0.9275], ["O", 0.8414, 0.6125, 0.9346], ["O", 0.1639, 0.1954, 0.7679], ["O", 0.8202, 0.1951, 0.5318], ["O", 0.2172, 0.9594, 0.8185], ["O", 0.8857, 0.1114, 0.7172], ["Y", 0.3549, 0.592, 0.7559], ["O", 0.9845, 0.6459, 0.6292], ["Y", 0.2351, 0.032, 0.6451], ["O", 0.3546, 0.0279, 0.5727], ["O", 0.2033, 0.364, 0.847], ["Y", 0.7419, 0.519, 0.5228], ["O", 0.5009, 0.9324, 0.5091], ["O", 0.6559, 0.3682, 0.9293], ["O", 0.6759, 0.7228, 0.7769], ["O", 0.4297, 0.8847, 0.9893], ["Y", 0.8761, 0.4699, 0.7379], ["O", 0.6902, 0.9711, 0.779], ["O", 0.1563, 0.5402, 0.8026], ["O", 0.1872, 0.9094, 0.5118], ["O", 0.633, 0.8469, 0.6972], ["O", 0.5954, 0.1228, 0.5829], ["O", 0.9351, 0.402, 0.588], ["Y", 0.7207, 0.2533, 0.5847], ["O", 0.0454, 0.1852, 0.5761], ["O", 0.9043, 0.3814, 0.6784], ["O", 0.678, 0.8917, 0.594], ["Hf", 0.269, 0.5258, 0.8486], ["O", 0.459, 0.7721, 0.5775], ["Y", 0.8246, 0.5006, 0.6327], ["Y", 0.1932, 0.1069, 0.5481], ["O", 0.6043, 0.5977, 0.9675], ["Y", 0.316, 0.2104, 0.9428], ["Y", 0.9053, 0.7406, 0.6864], ["O", 0.0719, 0.733, 0.9434], ["O", 0.19, 0.5477, 0.9634], ["O", 0.3332, 0.0276, 0.9433], ["O", 0.8881, 0.6707, 0.5159], ["O", 0.5066, 0.0441, 0.891], ["O", 0.8562, 0.8902, 0.9586], ["Y", 0.0411, 0.7983, 0.5223], ["Y", 0.3057, 0.3678, 0.6116], ["O", 0.9025, 0.5758, 0.7975], ["O", 0.9239, 0.9015, 0.4874], ["O", 0.9597, 0.8394, 0.5831], ["O", 0.2005, 0.6826, 0.7373], ["Y", 0.4732, 0.2949, 0.5136], ["O", 0.2639, 0.1864, 0.6104], ["O", 0.4262, 0.7469, 0.7316], ["Y", 0.5276, 0.7549, 0.5171], ["O", 0.0773, 0.8256, 0.6794], ["Y", 0.4682, 0.7338, 0.8616], ["Y", 0.6002, 0.2052, 0.9129], ["Y", 0.8383, 0.0381, 0.9], ["O", 0.0098, 0.0456, 0.8729], ["O", 0.3468, 0.7238, 0.5077], ["O", 0.8678, 0.4136, 0.4933], ["Y", 0.2095, 0.3649, 0.7702], ["O", 0.5163, 0.6969, 0.6524], ["Y", 0.6454, 0.9993, 0.5384], ["Y", 0.2412, 0.6914, 0.9265], ["O", 0.1595, 0.7179, 0.5686], ["O", 0.3961, 0.2258, 0.7425], ["O", 0.8853, 0.8476, 0.739], ["O", 0.7913, 0.8835, 0.8672], ["O", 0.5008, 0.1524, 0.9664], ["Hf", 0.1056, 0.7887, 0.6201], ["O", 0.5104, 0.5131, 0.7241], ["O", 0.6407, 0.6682, 0.8686], ["O", 0.3965, 0.1003, 0.8217], ["Y", 0.8354, 0.3667, 0.9141], ["O", 0.7231, 0.1478, 0.8654], ["Y", 0.7491, 0.295, 0.817], ["Y", 0.5383, 0.4049, 0.6677], ["Y", 0.7592, 0.9735, 0.7112], ["Y", 0.546, 0.8677, 0.6371], ["O", 0.138, 0.2388, 0.9508], ["Y", 0.7733, 0.2385, 0.6914], ["O", 0.2549, 0.1632, 0.8828], ["O", 0.22, 0.9788, 0.7119], ["O", 0.8481, 0.182, 0.6265], ["O", 0.0635, 0.0975, 0.6588], ["O", 0.1534, 0.5968, 0.882], ["O", 0.2601, 0.4647, 0.7212], ["O", 0.749, 0.5955, 0.5825], ["Y", 0.0556, 0.6732, 0.7786], ["O", 0.0894, 0.464, 0.5228], ["O", 0.9522, 0.2632, 0.8305], ["Y", 0.3306, 0.9904, 0.8706], ["O", 0.9896, 0.6099, 0.7204], ["Y", 0.0844, 0.5318, 0.5864], ["O", 0.8195, 0.2983, 0.7556], ["O", 0.8838, 0.9249, 0.6624], ["O", 0.4434, 0.2949, 0.5754], ["O", 0.0071, 0.0266, 0.7782], ["O", 0.3715, 0.4222, 0.8022], ["Y", 0.2977, 0.0755, 0.7657], ["Y", 0.6064, 0.665, 0.7081], ["O", 0.5988, 0.2865, 0.7137], ["Y", 0.0213, 0.9832, 0.7113], ["O", 0.9938, 0.8107, 0.816], ["O", 0.0279, 0.39, 0.7624], ["O", 0.1246, 0.6666, 0.4834], ["O", 0.7726, 0.6001, 0.6876], ["Y", 0.9518, 0.025, 0.6133], ["Y", 0.0107, 0.2765, 0.6341], ["Hf", 0.0593, 0.9559, 0.8262], ["O", 0.3826, 0.5685, 0.8977], ["O", 0.0841, 0.1578, 0.4911], ["O", 0.5668, 0.2478, 0.8183], ["O", 0.397, 0.4461, 0.4911], ["Y", 0.3712, 0.6447, 0.6173], ["O", 0.4635, 0.0161, 0.7398], ["O", 0.3022, 0.2192, 0.5126], ["Y", 0.3055, 0.8605, 0.5596], ["Y", 0.26, 0.5533, 0.5105], ["Y", 0.9802, 0.2085, 0.7681], ["O", 0.9064, 0.4209, 0.9723], ["O", 0.8071, 0.4323, 0.8531], ["O", 0.6538, 0.0975, 0.6863]]}, "structure_after_r2scan": {"lattice_angstrom": [[12.219, 0.0, 0.0], [0.0, 12.219, 0.0], [0.0, 0.0, 33.223]], "sites_fractional": [["In", 0.9906, 0.0155, 0.4573], ["In", 0.2083, 0.2273, 0.4607], ["In", 0.9786, 0.5219, 0.4758], ["In", 0.2299, 0.7695, 0.4623], ["In", 0.5055, 0.0107, 0.4548], ["In", 0.7258, 0.2435, 0.4805], ["In", 0.492, 0.5075, 0.4518], ["In", 0.7922, 0.7711, 0.4681], ["As", 0.1124, 0.3861, 0.4204], ["As", 0.3636, 0.1283, 0.4148], ["As", 0.1187, 0.8888, 0.4115], ["As", 0.364, 0.6414, 0.4123], ["As", 0.6257, 0.3661, 0.4185], ["As", 0.8546, 0.1419, 0.4185], ["As", 0.6365, 0.8734, 0.4165], ["As", 0.8731, 0.626, 0.4161], ["In", 0.9973, 0.2528, 0.3713], ["In", 0.2518, 0.0009, 0.3659], ["In", 0.9987, 0.7483, 0.3685], ["In", 0.2465, 0.4967, 0.3697], ["In", 0.4994, 0.2503, 0.3688], ["In", 0.7519, 0.0035, 0.3691], ["In", 0.5051, 0.755, 0.3685], ["In", 0.7472, 0.4972, 0.3701], ["As", 0.125, 0.125, 0.3218], ["As", 0.375, 0.375, 0.3218], ["As", 0.125, 0.625, 0.3218], ["As", 0.375, 0.875, 0.3218], ["As", 0.625, 0.125, 0.3218], ["As", 0.875, 0.375, 0.3218], ["As", 0.625, 0.625, 0.3218], ["As", 0.875, 0.875, 0.3218], ["In", 0.0, 0.0, 0.2758], ["In", 0.25, 0.25, 0.2758], ["In", 0.0, 0.5, 0.2758], ["In", 0.25, 0.75, 0.2758], ["In", 0.5, 0.0, 0.2758], ["In", 0.75, 0.25, 0.2758], ["In", 0.5, 0.5, 0.2758], ["In", 0.75, 0.75, 0.2758], ["As", 0.125, 0.375, 0.2299], ["As", 0.375, 0.125, 0.2299], ["As", 0.125, 0.875, 0.2299], ["As", 0.375, 0.625, 0.2299], ["As", 0.625, 0.375, 0.2299], ["As", 0.875, 0.125, 0.2299], ["As", 0.625, 0.875, 0.2299], ["As", 0.875, 0.625, 0.2299], ["In", 0.0, 0.25, 0.1839], ["In", 0.25, 0.0, 0.1839], ["In", 0.0, 0.75, 0.1839], ["In", 0.25, 0.5, 0.1839], ["In", 0.5, 0.25, 0.1839], ["In", 0.75, 0.0, 0.1839], ["In", 0.5, 0.75, 0.1839], ["In", 0.75, 0.5, 0.1839], ["As", 0.125, 0.125, 0.1379], ["As", 0.375, 0.375, 0.1379], ["As", 0.125, 0.625, 0.1379], ["As", 0.375, 0.875, 0.1379], ["As", 0.625, 0.125, 0.1379], ["As", 0.875, 0.375, 0.1379], ["As", 0.625, 0.625, 0.1379], ["As", 0.875, 0.875, 0.1379], ["In", 0.0025, 0.0013, 0.0891], ["In", 0.2436, 0.2521, 0.0942], ["In", 0.0009, 0.5006, 0.0892], ["In", 0.2515, 0.7449, 0.0893], ["In", 0.505, 0.9937, 0.0917], ["In", 0.7548, 0.247, 0.0897], ["In", 0.5063, 0.497, 0.0904], ["In", 0.7586, 0.744, 0.0922], ["As", 0.1099, 0.3546, 0.046], ["As", 0.3638, 0.1183, 0.0511], ["As", 0.1191, 0.8679, 0.0398], ["As", 0.3816, 0.6202, 0.0427], ["As", 0.6434, 0.3833, 0.0424], ["As", 0.8794, 0.1241, 0.039], ["As", 0.6324, 0.8633, 0.0465], ["As", 0.8794, 0.6328, 0.0405], ["In", 0.9884, 0.2498, 0.9845], ["In", 0.2831, 0.9609, 0.0026], ["In", 0.9694, 0.7793, 0.9872], ["In", 0.2636, 0.4618, 0.0095], ["In", 0.4942, 0.2532, 0.0142], ["In", 0.7589, 0.9797, 0.9988], ["In", 0.5276, 0.7288, 0.995], ["In", 0.7573, 0.5214, 0.987], ["O", 0.6726, 0.0327, 0.9465], ["Y", 0.0155, 0.5323, 0.9359], ["O", 0.2573, 0.4918, 0.5744], ["O", 0.9975, 0.3853, 0.8965], ["O", 0.592, 0.5866, 0.495], ["O", 0.693, 0.804, 0.5188], ["Y", 0.5249, 0.8384, 0.7625], ["O", 0.424, 0.0111, 0.6539], ["Y", 0.7167, 0.5513, 0.822], ["O", 0.6407, 0.3379, 0.5302], ["O", 0.5861, 0.1284, 0.4923], ["Y", 0.358, 0.241, 0.8441], ["Y", 0.9897, 0.416, 0.8317], ["Y", 0.4924, 0.4496, 0.9334], ["O", 0.4368, 0.2249, 0.6551], ["Hf", 0.507, 0.9686, 0.9482], ["Y", 0.255, 0.7786, 0.6999], ["Hf", 0.426, 0.1195, 0.6046], ["Y", 0.5092, 0.3372, 0.7676], ["Y", 0.9635, 0.2757, 0.5308], ["O", 0.3963, 0.4592, 0.6388], ["O", 0.117, 0.928, 0.5983], ["Y", 0.1213, 0.5166, 0.6898], ["O", 0.5786, 0.816, 0.9395], ["O", 0.1939, 0.6302, 0.6482], ["O", 0.1216, 0.3898, 0.636], ["O", 0.4832, 0.8623, 0.8262], ["Y", 0.7919, 0.8171, 0.8005], ["O", 0.6823, 0.3465, 0.6363], ["Y", 0.7267, 0.7387, 0.9135], ["Y", 0.7832, 0.74, 0.5729], ["O", 0.6624, 0.42, 0.7871], ["Y", 0.067, 0.2018, 0.8871], ["Y", 0.5641, 0.0338, 0.8269], ["O", 0.3322, 0.7974, 0.8962], ["O", 0.2693, 0.8188, 0.6331], ["O", 0.3859, 0.3607, 0.9793], ["Hf", 0.4863, 0.1192, 0.7023], ["O", 0.351, 0.6184, 0.82], ["O", 0.4309, 0.287, 0.9009], ["O", 0.9032, 0.181, 0.9285], ["O", 0.8337, 0.6006, 0.9362], ["O", 0.152, 0.168, 0.7675], ["O", 0.8086, 0.1772, 0.5322], ["O", 0.2051, 0.9362, 0.8201], ["O", 0.8726, 0.0842, 0.718], ["Y", 0.341, 0.5651, 0.7565], ["O", 0.9685, 0.6204, 0.6298], ["Y", 0.221, 0.0053, 0.646], ["O", 0.3404, 0.0026, 0.5736], ["O", 0.1889, 0.3392, 0.8459], ["Y", 0.7276, 0.498, 0.5233], ["O", 0.49, 0.9128, 0.5079], ["O", 0.6466, 0.3494, 0.9288], ["O", 0.6637, 0.6968, 0.7775], ["O", 0.427, 0.8762, 0.9918], ["Y", 0.863, 0.4431, 0.7387], ["O", 0.6787, 0.9444, 0.7791], ["O", 0.1458, 0.5168, 0.8025], ["O", 0.172, 0.8903, 0.5135], ["O", 0.6202, 0.8198, 0.6976], ["O", 0.5825, 0.0972, 0.5838], ["O", 0.924, 0.3767, 0.5891], ["Y", 0.7073, 0.2285, 0.5853], ["O", 0.0328, 0.1606, 0.5764], ["O", 0.8916, 0.3547, 0.6791], ["O", 0.662, 0.8659, 0.5942], ["Hf", 0.2577, 0.5014, 0.8486], ["O", 0.4443, 0.7497, 0.5788], ["Y", 0.8127, 0.4743, 0.6333], ["Y", 0.1806, 0.0833, 0.5483], ["O", 0.5956, 0.5828, 0.9672], ["Y", 0.3086, 0.1953, 0.9429], ["Y", 0.8904, 0.7131, 0.6871], ["O", 0.0615, 0.7154, 0.9422], ["O", 0.1788, 0.5322, 0.9641], ["O", 0.3267, 0.0115, 0.9438], ["O", 0.8741, 0.6532, 0.5165], ["O", 0.4978, 0.0242, 0.891], ["O", 0.8482, 0.8775, 0.9583], ["Y", 0.026, 0.777, 0.5232], ["Y", 0.2924, 0.3416, 0.6125], ["O", 0.8911, 0.5501, 0.798], ["O", 0.9142, 0.8854, 0.4878], ["O", 0.9441, 0.8155, 0.5842], ["O", 0.1869, 0.6548, 0.7369], ["Y", 0.4609, 0.2756, 0.5147], ["O", 0.2513, 0.1603, 0.6118], ["O", 0.4135, 0.7202, 0.7329], ["Y", 0.5122, 0.7356, 0.5182], ["O", 0.0634, 0.7976, 0.6801], ["Y", 0.4563, 0.71, 0.8615], ["Y", 0.5884, 0.1889, 0.9103], ["Y", 0.8297, 0.0165, 0.9009], ["O", 0.0002, 0.0223, 0.8735], ["O", 0.3313, 0.7043, 0.5093], ["O", 0.8557, 0.3949, 0.494], ["Y", 0.198, 0.3372, 0.7704], ["O", 0.4985, 0.6727, 0.6539], ["Y", 0.633, 0.9761, 0.5388], ["Y", 0.2297, 0.6714, 0.9254], ["O", 0.143, 0.6923, 0.569], ["O", 0.3846, 0.2003, 0.7443], ["O", 0.8736, 0.8206, 0.7398], ["O", 0.7806, 0.8622, 0.8674], ["O", 0.4929, 0.1409, 0.9653], ["Hf", 0.0897, 0.7618, 0.621], ["O", 0.4973, 0.4864, 0.7249], ["O", 0.6296, 0.645, 0.8696], ["O", 0.3851, 0.0751, 0.8221], ["Y", 0.8275, 0.3405, 0.9146], ["O", 0.7154, 0.1267, 0.8656], ["Y", 0.7396, 0.2701, 0.818], ["Y", 0.5262, 0.3788, 0.6683], ["Y", 0.746, 0.9465, 0.7115], ["Y", 0.5299, 0.8423, 0.6376], ["O", 0.1313, 0.2221, 0.9511], ["Y", 0.7609, 0.212, 0.6921], ["O", 0.2457, 0.1425, 0.8836], ["O", 0.2066, 0.9503, 0.713], ["O", 0.8347, 0.1554, 0.6269], ["O", 0.0499, 0.0701, 0.6596], ["O", 0.1414, 0.5727, 0.882], ["O", 0.2477, 0.4377, 0.7216], ["O", 0.7375, 0.5701, 0.5831], ["Y", 0.0421, 0.6481, 0.7787], ["O", 0.0752, 0.4466, 0.5238], ["O", 0.9411, 0.2383, 0.831], ["Y", 0.3202, 0.9693, 0.872], ["O", 0.9752, 0.5827, 0.7209], ["Y", 0.0723, 0.5075, 0.5881], ["O", 0.8074, 0.2717, 0.7562], ["O", 0.8699, 0.8975, 0.6633], ["O", 0.431, 0.269, 0.5765], ["O", 0.9947, 0.9998, 0.7795], ["O", 0.3596, 0.3983, 0.8024], ["Y", 0.2853, 0.0475, 0.7666], ["Y", 0.5924, 0.6388, 0.7088], ["O", 0.5865, 0.2608, 0.7147], ["Y", 0.008, 0.9552, 0.7124], ["O", 0.9828, 0.785, 0.8167], ["O", 0.0167, 0.3636, 0.7628], ["O", 0.112, 0.6495, 0.4833], ["O", 0.7582, 0.5732, 0.688], ["Y", 0.9379, 0.9983, 0.6144], ["Y", 0.9979, 0.2497, 0.6348], ["Hf", 0.0475, 0.9302, 0.8274], ["O", 0.3709, 0.5493, 0.8977], ["O", 0.0741, 0.1415, 0.4916], ["O", 0.5546, 0.2248, 0.8208], ["O", 0.3835, 0.4276, 0.4917], ["Y", 0.3573, 0.6181, 0.6179], ["O", 0.4515, 0.9901, 0.7409], ["O", 0.2893, 0.2004, 0.5144], ["Y", 0.2879, 0.8358, 0.5616], ["Y", 0.2444, 0.5339, 0.5119], ["Y", 0.968, 0.1818, 0.7688], ["O", 0.8976, 0.4035, 0.9717], ["O", 0.7973, 0.4078, 0.8538], ["O", 0.6406, 0.0714, 0.6875]]}, "definitions": "The barrier for holes is the channel's valence edge less the insulator's, and that for electrons is the insulator's conduction edge less the channel's. By our own rule, the glass's valence edge passes over one filled level for every 20 anions, which in oxides usually puts it 0.2 to 0.7 eV under the highest, and with nitrogen can put it further. Its conduction edge passes over up to as many empty levels that are spread over fewer than ten atoms.", "run_times": ["r²SCAN and HSE06 on the channel's crystal in our DFT code (8 atoms): 52 s on 16 vCPUs (AMD EPYC).", "melt, quench and vibrations of the glass with PET-MAD, 6 runs (102 atoms): 1,525 to 1,653 s each on 4 vCPUs (AMD EPYC).", "r²SCAN relaxation of the glass in our DFT code, 6 runs (102 atoms): 103 to 610 s each on 16 vCPUs (AMD EPYC, Intel Xeon).", "levels of the glass in our DFT code, once with HSE06 and twice with dielectric-dependent PBE0, 6 runs (102 atoms): 237 to 523 s each on 16 vCPUs (AMD EPYC).", "melt and quench of the insulator on the channel with PET-MAD, 10 runs (248 atoms): 1,187 to 2,760 s each on 16 vCPUs (AMD EPYC).", "r²SCAN relaxation of the stack in our DFT code, 10 runs (248 atoms): 306 to 734 s each on 16 vCPUs (AMD EPYC, Intel Xeon)."]}